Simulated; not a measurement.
{"property": "adsorption energy", "adsorbate": "BF3", "adsorbate_name": "boron trifluoride", "adsorbate_formula": "BF3", "surface": "Ru(0001), with a quarter layer of O in hcp hollows (2×2)", "series": ["Adsorption of compounds of B on Ru(0001), with a quarter layer of O in hcp hollows (2×2), changing the ligands", "Adsorption of the compounds MF3 on Ru(0001), with a quarter layer of O in hcp hollows (2×2), changing the central atom M", "Adsorption of BF3 on metals with adsorbed O, changing the metal, with its usual cover of O", "Adsorption of BF3 on the metals, nitrides and oxides that meet in selective deposition, changing the surface", "Adsorption of BF3 on Ru(0001), changing how the surface is ended"], "definition": "The energy of the slab with one adsorbate, less those of the relaxed clean slab and the free adsorbate, so that a negative one means binding. It has no zero-point, thermal or spin–orbit term.", "method": "Plane-wave PAW DFT, with a dipole correction and Gaussian smearing of 0.2 eV, extrapolated to none. r²SCAN+rVV10 relaxed the slabs at a cutoff of 570 eV with a shifted 2×2 mesh, and their energies are single points with a shifted 3×3 mesh. rev-vdW-DF2 and vdW-DF2 each relaxed the lowest structure and its references again, with no search of its own (so a looser form may be lower in it) and with the slab scaled to its own lattice, at 510 eV (570 for vdW-DF2). The free adsorbate is in a box, at Γ with 0.01 eV of smearing. The DFT code's cutoffs are the middle of a smooth edge, and its single points have its search for lower electronic states. The slab's runs have no spin.", "slab": "The slab was cut from the bulk crystal, with 4 atomic layers. The lowest 2 are held at the bulk's places. Its cell has 64 Ru and 4 O, and one adsorbate on one side, which is 0.99 per nm².", "search": "The learned potential PET-MAD with D3 and another learned potential proposed poses from 208 starts and 48 further moves. DFT took a few steps in 10 trials, and went on to relax 4. The search was for the whole molecule, and didn't look for its reactions, whose products may lie much lower. Starts were put in contact, so a barrier may lie between the gas and a structure here.", "known_errors": "This sort of face wasn't checked against measurements. On others r²SCAN+rVV10 mostly bound small adsorbates too strongly, with mean errors of 23% for atoms, radicals and CO on bare metals, 31% for other molecules there and 41% on bare conducting compounds. Against the RPA on its own structures, on Cu, Ru, Mo and TiN, r²SCAN+rVV10 bound molecules more strongly by 0.42 eV on average (44%, in 38 cases), and atoms and radicals by 0.45 eV (12%, in 17). rev-vdW-DF2 did so by 21% and 13%. In 70 random cases, two searches that were at least as thorough as this one differed by over 0.05 eV in five (by up to 1.2 eV, or about 50%), and in a sixth only one of them found a minimum with the molecule whole. So a lower structure is missed in a few per cent or more. In 25 cases, 1.3 to 2 times the area moved the energy by 0.02 eV on average (1%), and 0.19 at most. On ten metallic faces two more held layers moved CO's and O's energies by 0.06 eV on average (2%), and by 0.13 at most.", "adsorption_energy_eV": {"r²SCAN+rVV10": -0.76, "rev-vdW-DF2": -0.47, "vdW-DF2": -0.34}, "agreement": "The 3 functionals agree on the sign. They span 0.42 eV, or 55% of r²SCAN+rVV10's value.", "log10_of_the_desorption_rate_per_s": {"about": "Only an estimate, which takes the binding energy for the barrier. Its prefactor of 1e16 per second is assumed, and could be off by two or three powers of ten. Each 0.1 eV of error in the energy is about another, and r²SCAN+rVV10 mostly binds too strongly, so the true rate is probably higher, and may lie outside the range. A reaction may come first.", "150 °C": {"r²SCAN+rVV10": 7, "range_over_the_functionals": [7, 12]}, "300 °C": {"r²SCAN+rVV10": 9, "range_over_the_functionals": [9, 13]}}, "in_r²SCAN+rVV10": {"geometry": {"about": "A bond here is a distance within 0.4 Å of the sum of two covalent radii, or 0.3 Å with H.", "binding": "Its B is bonded to 1 O of the surface; 1 of its F is bonded to 1 Ru of the surface.", "bonds_to_the_surface": {"adsorbate B (which had bonds to 3 F) to surface O (which had bonds to 3 Ru)": {"ang": [1.54], "bond_index_ICOBI": [0.69]}, "adsorbate F (which had bonds to 1 B) to surface Ru": {"ang": [2.27], "bond_index_ICOBI": [0.15]}}, "height_of_its_lowest_F_over_the_outermost_O_ang": 0.96, "its_most_changed_bonds_free_and_adsorbed_ang": {"B–F": [[1.311, 1.481], [1.311, 1.35], [1.311, 1.35]]}, "angles_free_and_adsorbed_deg": {"at its bonded B": [[120.0, 120.0, 120.0], [108.9, 109.0, 117.4]]}, "largest_move_in_the_slab_but_for_H_ang": {"O": 0.22}, "shortest_distance_to_its_periodic_images_ang": 8.48}, "parts_of_the_energy_eV": {"straining_the_slab": 0.29, "straining_the_adsorbate": 1.65, "joining_the_two_in_those_shapes": -2.7}, "rVV10's_term_within_the_whole_eV": -0.26, "bader_charges_e": {"net_on_the_adsorbate's_atoms": -0.02, "at_its_closest_bonds_before_and_after": {"adsorbate B (which had bonds to 3 F)": [2.51, 2.5], "surface O (which had bonds to 3 Ru)": [-0.93, -1.22], "adsorbate F (which had bonds to 1 B)": [-0.84, -0.82], "surface Ru": [-0.01, 0.16]}}, "dipole_of_the_free_adsorbate_debye": 0.0, "work_function_clean_and_covered_eV": [5.29, 6.11], "d_band_centre_of_the_clean_site_from_the_fermi_level_eV": {"Ru": -1.64}, "vibrations": {"about": "Harmonic and unscaled. The slab is fixed but for atoms bonded to the adsorbate (unless 6.5 or more times as heavy as their partner), so some modes are partly the slab's. The zero-point change is with all of it fixed. The adsorbed list has only modes with over 12% of their kinetic energy on the adsorbate. Modes against the surface are rough, and those under 100 cm⁻¹ aren't listed.", "free_per_cm": [1465, 1461, 886, 684, 477, 476], "adsorbed_per_cm": [1282, 1053, 735, 679, 555, 519, 514, 413, 387, 255, 211, 206, 178], "change_of_zero_point_energy_on_adsorption_eV": 0.01}, "structure": {"about": "In Å, from the slab's nearest atom, with z along the outward normal.", "cell_ang": [[10.788, 0.0, 0.0], [-5.394, 9.343, 0.0], [0.0, 0.0, 24.0]], "adsorbate": ["B 0.01 -0.82 1.31", "F 1.17 -0.59 1.95", "F -0.01 -2.23 0.84", "F -1.14 -0.57 1.97"], "nearest_atoms_of_the_slab": ["O 0.00 0.00 0.00", "Ru 0.00 -2.89 -1.33", "Ru 1.46 -0.65 -1.31", "Ru -1.45 -0.64 -1.32", "Ru -2.72 -2.85 -1.28", "Ru 2.71 -2.85 -1.28", "Ru 0.00 1.79 -1.25", "O -2.71 -4.49 -0.16", "O 2.71 -4.49 -0.16", "Ru -1.27 -5.32 -1.26"]}}, "as_the_other_functionals_relaxed_it": {"rev-vdW-DF2": {"lattice_longer_by_percent": 0.5, "bond_from_its_B_to_O_ang": 1.56}, "vdW-DF2": {"lattice_longer_by_percent": 3.6, "binding": "Its B is bonded to 1 O of the surface.", "bond_from_its_B_to_O_ang": 1.58}}, "orbital_levels_from_the_vacuum_eV": {"about": "An empty level within 1.2 eV of the vacuum is left out.", "r²SCAN+rVV10": {"free_adsorbate": {"highest_filled": -10.54}}}, "runs_below": "They are those on the slab with its adsorbate, and any that ran out of memory. The references' had like inputs, and are left out with their warnings. The first steps were stopped after six on purpose, which the DFT code can call a failure.", "run_times": ["relaxations with a learned potential, and not DFT (72 atoms): 12 s on one shared H100.", "search for poses with the learned potential PET-MAD-S 1.6.0 and D3 (72 atoms): 754 s on 16 vCPUs (Intel Xeon).", "r²SCAN+rVV10 first steps from several poses in the DFT code, 3 runs (72 atoms): 342 to 874 s each on 8 vCPUs (AMD EPYC, Intel Xeon).", "r²SCAN+rVV10 relaxation, 3 runs (72 atoms): 230 to 824 s each on 8 vCPUs (AMD EPYC, Intel Xeon).", "r²SCAN+rVV10 forces at displaced structures, for vibrations, in the DFT code (72 atoms): 1,914 s on 8 vCPUs (AMD EPYC).", "r²SCAN+rVV10 single point (72 atoms): 590 s on 8 vCPUs (AMD EPYC).", "rev-vdW-DF2 relaxation (72 atoms): 124 s on 8 vCPUs (AMD EPYC).", "rev-vdW-DF2 single point (72 atoms): 117 s on 8 vCPUs (Intel Xeon).", "vdW-DF2 relaxation (72 atoms): 374 s on 8 vCPUs (Intel Xeon).", "vdW-DF2 single point (72 atoms): 152 s on 8 vCPUs (AMD EPYC)."]}